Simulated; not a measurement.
{"formula": "BaPu(PO4)2", "space_group": "C2/m", "property": "band gap", "method": {"name": "HSE06, without phonons or spin–orbit coupling", "program": "our DFT code", "known_error": "We have no test on such magnets, and in our tests on four magnetic dioxides of actinides HSE06 missed the measured gap by 0.3 eV on average."}, "notes": ["The least direct gap is taken within one spin.", "Spin–orbit coupling, which is left out, splits a partly filled f shell, and may change this gap markedly.", "Coordinates of k are in the reciprocal axes of the conventional cell.", "The remaining notes are on the crystal's structure and ground state.", "A partly filled 5f shell has several states in r²SCAN, and a calculation can end in one that is up to 0.1 eV per atom above the lowest, with another gap and another ranking of the magnetic orders.", "r²SCAN puts the filled 5f levels of plutonium too high and the empty ones too low, so the real gap may be much wider than r²SCAN's, as it was by 1.5 to 2 eV in our tests of three dioxides.", "r²SCAN can choose the wrong magnetic order, or give one to a crystal that really has none."], "caution": "The crystal's structure or ground state is in some doubt; see the notes after the results.", "structure": {"cell": {"a": 8.258, "b": 5.372, "c": 8.309, "beta": 93.28}, "sites": [["Ba", "2a", 0, 0, 0], ["Pu", "2c", 0, 0, 0.5], ["P", "4i", 0.3813, 0, 0.729], ["O", "4i", 0.2579, 0, 0.5816], ["O", "4i", 0.3108, 0, 0.8927], ["O", "8j", 0.0122, 0.2644, 0.289]], "relaxed_in": "r²SCAN", "starting_structure": "a calculated one from the Open Quantum Materials Database"}, "values": {"band_gap_eV": 3.06, "gap_type": "indirect", "valence_top_at": "zone-boundary point k = (0.5, 0.5, 0)", "conduction_bottom_at": "zone-boundary point k = (1, 0, 0)", "least_direct_gap_eV": 3.15, "least_direct_gap_at": "zone-boundary point k = (0.5, 0.5, 0)", "band_gap_with_spin_orbit_eV": null}, "ground_state": {"method": "r²SCAN", "program": "our DFT code", "energy_above_hull_meV_per_atom": 54, "band_gap_eV": 1.23, "band_gap_with_spin_orbit_eV": 1.27, "magnetic_order": "ferromagnetic", "kind_of_order_is_decided_in_this_method": false}, "repeats": [{"of": "relaxation and ground state", "report": ["Where the record gives no value, any figure that this repeat has for it isn't a value either.", "VASP relaxed BaPu(PO₄)₂ again in r²SCAN, from our DFT code's structure but with its own starting spins, with VASP's own PAW files and energies of the elements. Our DFT code's values are in brackets.", "It has space group C2/m, with a = 8.264 Å (8.258 Å), b = 5.369 Å (5.372 Å), c = 8.302 Å (8.309 Å), β = 93.30° (93.28°), and no atom shifted by more than 0.006 Å within the cell.", "Formation energy: −3.002 eV per atom (−2.990).", "Volume: 15.32 Å³ per atom (15.33).", "Gap in HSE06: 3.13 eV (3.06).", "Gap in r²SCAN: 1.24 eV (1.23).", "Net moment: 4.00 μB per formula unit (4.00).", "Largest site moment: 3.50 μB (3.53).", "Magnetism: undecided, since the lowest states are too close to rank with confidence. One has opposed spins and no net moment, and the results here are for another, which is ferromagnetic, with a net moment of 4.00 μB per formula unit (μ₀M = 0.254 T). The moments within atomic spheres, whose radii are about 0.4 of each atom's shortest bond and so grow with it, are Pu 3.50 μB.", "No state is clearly lower than this one, of those found from seven collinear starts. On the structure relaxed from parallel spins, rougher runs with fewer k-points give the states these energies in meV per Pu, by the share of Pu–Pu pairs that are opposed: parallel, 0; none at 4.93 Å, none at 5.37 Å and all at 8.30 Å, +0.3; half at 4.93 Å, none at 5.37 Å and all at 8.30 Å, +0.4; half at 4.93 Å, all at 5.37 Å and all at 8.30 Å, +0.9; all at 4.93 Å, none at 5.37 Å and none at 8.30 Å, +3.7. With the full k-points, and relaxed only where that promised a gain, the best other state lies 0.3 meV per Pu lower. That is within these runs' error, and here parallel spins are shown. In the rougher runs, an opposed order at +4.9 meV per Pu has a gap in r²SCAN that is 0.08 eV wider than parallel spins'. The list leaves out further states, from +4.9 up.", "For the gap, VASP ran HSE06 on a coarse k-mesh. Its gap is corrected by the change in our DFT code's from that mesh to the ground state's, which is under 0.01 eV."], "run_times": {"this_calculation": ["The learned potential PET-OMat, finite-difference Hessian to precondition DFT's relaxation (12 atoms): 10 s on 4 vCPUs (AMD EPYC).", "Our DFT code, HSE06 single point with band energies (12 atoms, 18 k-points, bands at 2 k-points, spin-polarised): 1.8 min on 16 vCPUs (Intel Xeon)."]}}], "notes_on_the_results": {"notes": ["Both edges belong to the majority spin.", "HSE06 with spin–orbit coupling isn't set up here for magnets. The change that the coupling makes in r²SCAN would leave a gap of 3.09 eV, but what it does to this partly filled shell there needn't hold in HSE06.", "The remaining notes are on the crystal's structure and ground state.", "The crystal lies 54 meV per atom above another structure of this formula, one built by analogy with a form of BaNpP₂O₈, in space group C2/c.", "The ground state's moments on plutonium are the spins alone, without the orbital moments that spin–orbit coupling brings. The real moments on plutonium, and their order, may be quite different, or they may vanish.", "The magnetic order is undecided, since the lowest states are too close to rank with confidence."]}, "run_times": {"this_property": ["Our DFT code, HSE06 single point with band energies, 2 runs (12 atoms, 48 k-points, bands at 4 k-points, spin-polarised): 3.1 to 3.6 min each on 16 vCPUs.", "Our DFT code, PBEsol+U single point, 2 runs (12 atoms, 18 k-points, spin-polarised): 9 to 15 s each on 4 vCPUs (Intel Xeon).", "Our DFT code, PBEsol+U search for the lowest filling of the orbitals (12 atoms, 18 k-points, spin-polarised, light settings): 27 s on 4 vCPUs (Intel Xeon).", "Together these used 1.8 vCPU-hours."]}}